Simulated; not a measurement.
{"formula": "FrCuBr3", "space_group": "I4/mmm", "property": "refractive index and optical absorption", "method": {"name": "r²SCAN+rVV10 by independent particles, moved to HSE06's gap, without excitons, local fields, phonons or spin–orbit coupling", "program": "dft", "known_error": "In our tests on 54 crystals with direct gaps over 1.2 eV, it missed the refractive index measured below the gap by 3% on average, while Abbe numbers were about a quarter too high, and absorption near the edge was often only half the measured."}, "notes": ["The onsets share the error of HSE06's gap. In our tests on 80 compounds of Cu or Ag, HSE06 missed the measured gap by 0.35 eV on average, and was usually too narrow.", "Coordinates of k are in the reciprocal axes of the conventional cell.", "The remaining notes are on the crystal's structure and ground state.", "Nearly all the compounds of Fr from which the hull is built are copies of like elements' compounds, so a missing competing phase is likelier than usual."], "caution": "Some of these results are doubtful; see the notes after them.", "structure": {"cell": {"a": 7.413, "c": 11.066}, "sites": [["Fr", "4d", 0, 0.5, 0.25], ["Cu", "2a", 0, 0, 0], ["Cu", "2b", 0, 0, 0.5], ["Br", "4e", 0, 0, 0.2089], ["Br", "8h", 0.2722, 0.2722, 0]], "relaxed_in": "r²SCAN+rVV10", "starting_structure": "a guess, made by putting other elements into another crystal's structure, with its cell estimated from like compounds, by learned potentials and a fit to DFT's volumes"}, "values": {"refractive_index_at_long_wavelengths": 4.33, "electronic_permittivity": 21.0, "refractive_index_at_589_nm": 1.19, "refractive_index_at_589_nm_by_polarisation": {"across c": 0.83, "along c": 1.91}, "birefringence_at_long_wavelengths": 3.2, "birefringence_at_589_nm": 1.079, "abbe_number": null, "onset_of_direct_absorption_at_1_per_μm_eV": 0.49, "onset_above_band_gap_eV": 0.04, "onset_of_direct_absorption_at_10_per_μm_eV": 0.51, "direct_absorption_at_589_nm_per_μm": 22, "efficiency_of_an_ideal_solar_cell_0.5_μm_thick_by_direct_absorption_percent": 12.3}, "ground_state": {"method": "r²SCAN+rVV10", "program": "dft", "energy_above_hull_meV_per_atom": 0, "magnetic_order": "none"}, "notes_on_the_results": {"notes": ["Every transition is moved up by 0.28 eV, which makes the least direct gap 0.49 eV, as in HSE06. The band gap in HSE06 is 0.45 eV, and without phonons nothing is absorbed between the two.", "The transition across r²SCAN+rVV10's least direct gap, at a point near k = (0.44, 0, 0), is allowed: its Kane energy 2|p|²/m is 1.15 eV, as a mean over polarisations (1.7 across c and 0.00 along c).", "Some polarisation reaches 1 per μm at 0.49 eV, and at 0.91 eV all of them do, a spread of 0.42 eV. By axis, it is first reached at 0.49 eV across c and 0.91 eV along c.", "Up to 7 eV, the mean ε₂, smoothed by 0.1 eV, has peaks of 30 at 0.6 eV and 1.2 at 4.1 eV.", "Light of 589 nm lies above the direct gap, so the index there is the real part of a complex one, which we haven't tested and which can change fast with the wavelength. The mean index doesn't rise from 656 nm to 486, where it is 1.24 and 0.91, so it has no Abbe number.", "The mean indices, the absorption, its onsets and the efficiency are from n and k averaged over the three principal polarisations, whose permittivities are the eigenvalues of the complex tensor. The electronic permittivity is the mean of those eigenvalues in the static limit, and so needn't be the mean index squared. At 589 nm the three polarisations have indices of 0.83, 0.83 and 1.91, and coefficients 4πk/λ of 27, 27 and 13 per μm. Where the polarisations differ much, a real film or powder can be far from their mean, depending on its grains' size and orientation. Strong transitions at lower photon energies push at least one polarisation's ε₁ near or below zero there. Local fields and those transitions' lifetimes would move and weaken that resonance, so the values at this wavelength are only rough.", "Sunlight (AM1.5G) offers 66.8 mA/cm² above the band gap of 0.45 eV, of which a film 500 nm thick on a mirror, with no reflection at its front, absorbs 66.4. With only the radiative loss of a perfect absorber with that gap, a film's efficiency would be 12.3%. That is as uncertain as the absorption near the edge.", "The shift exceeds the gap that it corrects, so the strength of the absorption near the edge is uncertain.", "Where absorption is strong near so narrow a direct gap, a small error in that gap changes the index greatly, even at long wavelengths. So the index, the permittivity and any birefringence may be far off.", "The remaining notes are on the crystal's structure and ground state.", "In r²SCAN+rVV10, a gap as narrow as this crystal's is often half the real one, or less."]}, "run_times": {"this_property": ["HSE06 single point with band energies, 3 runs (10 atoms, 75 k-points): from 18 s (bands at 5 k-points) to 37 s (bands at 11 k-points) on 32 vCPUs, summing to 86 s.", "HSE06 single point (10 atoms, 75 k-points): 16 s on 16 vCPUs (Intel Xeon).", "r²SCAN+rVV10 single point with independent-particle optics, 2 runs (10 atoms, 5×5×5 k-mesh): 74 s (1 k-point for the optics, 14 empty bands) and 23 min (54 empty bands, k·p interpolation between the k-points) on 4 vCPUs (Intel Xeon).", "Together these used 2.4 vCPU-hours."]}}